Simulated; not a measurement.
{"material": "amorphous Si₇₉Al₂₁ oxide", "family": "silicate glasses and oxynitrides", "design": {"base": "Si", "second": "Al", "second_percent": 21, "third": null, "third_percent": 0, "fourth": null, "fourth_percent": 0, "nitrogen": 0}, "nominal_atomic_percent": {"Al": 7.25, "O": 65.46, "Si": 27.29}, "method": "The learned potential PET-MAD-S 1.6 cooled 6 melts of about 100 atoms (starting temperature 3900 to 4400 K) at 86 to 97 K/ps, with its pressure corrected to DFT's, to 45% of their starting temperature, and then to 300 K in a few ps. r²SCAN+rVV10 then relaxed each glass's atoms and volume at 0 K. Springs kept the hot anions from pairing. So fast a quench leaves more disorder than a real glass has, and the composition may really crystallise or unmix. VASP then calculated the cells in r²SCAN+rVV10 at one k-point, without spin. A cell counts as relaxed if no force is over 0.15 eV/Å. A learned potential proposes how the ions follow a strain or a field, and directions in which it slides are pinned. That can leave one cell's modulus a fifth too high. The moduli are Voigt's averages, an upper bound. Neighbours are counted within 1.32 times the cation's usual distance to its three nearest anions, and their means are over the cations. The mean bond length averages each kind of bond's median. The formation energy is from the elements' crystals and molecules, whose runs had their own cutoff and k-meshes, with no correction. The electrons' responses are plain r²SCAN's. The spectrum is of independent electrons on a finer mesh, with the empty bands raised by HSE06's shift. Tauc's line is fitted where α is 30,000 to 200,000 per cm, and no gap is given where it ends well below the cells' lowest transitions. The index is at 633 nm, from ε∞ in a finite field, with that spectrum's dispersion.", "check_against_measurements": {"summary": "Against measurements on dense films and bulk glasses of oxides and oxynitrides, this method's mean error, and its root-mean-square error in a change, were: density 1% low and 5% (45 cases); Young's modulus 18% low and 21% (29 cases); index 1% high and 3% (34 cases); dielectric constant κ 3% low and 37% (76 cases); Tauc gap 13% low and 23% (31 cases, and 1 with no value). Over amorphous materials of all sorts, they were 1% high and 2% for 50 bond lengths, and 1% high and 13% for 53 coordination numbers. No formation energy or thermal conductivity was compared.", "properties": {"density": {"bar": "met", "least_change_taken_as_resolved": "12%"}, "Young's modulus": {"bar": "missed, with an error in a change of 21% (23% among films), against a bar of 11% and 64% for predicting no change", "least_change_taken_as_resolved": "26%"}, "refractive index": {"bar": "missed, with an error in a change of 4.1% among films, against a bar of 3.5% and 19% for predicting no change", "least_change_taken_as_resolved": "7%"}, "dielectric constant κ": {"bar": "missed, with an error in a change of 37% (45% among films), against a bar of 15% and 90% for predicting no change", "least_change_taken_as_resolved": "45%"}, "Tauc gap": {"bar": "missed, with an error in a change of 23%, against a bar of 9% and 39% for predicting no change", "least_change_taken_as_resolved": "26%"}, "mean bond length": {"bar": "missed, with an error in a change of 2.7% among films, against a bar of 2% and 22% for predicting no change", "least_change_taken_as_resolved": "4%"}, "mean coordination number": {"bar": "missed, with an error in a change of 13% (15% among films), against a bar of 10% and 69% for predicting no change", "least_change_taken_as_resolved": "17%"}}}, "density_g_per_cm3": {"mean": 2.321, "standard_error": 0.037, "cells": 6}, "youngs_modulus_gpa": {"mean": 70.905, "standard_error": 4.107, "cells": 6}, "refractive_index": {"mean": 1.492, "standard_error": 0.011, "cells": 4}, "static_dielectric_constant": {"mean": 4.255, "standard_error": 0.167, "cells": 4}, "tauc_gap_ev": {"mean": 6.865, "standard_error": 0.102, "cells": 4}, "mean_coordination": {"mean": 4.005, "standard_error": 0.017, "cells": 6}, "mean_bond_length_angstrom": {"mean": 1.648, "standard_error": 0.004, "cells": 6}, "formation_energy_ev_per_atom": {"mean": -2.987, "standard_error": 0.01, "cells": 6}, "reuss_lower_bound_on_youngs_modulus_gpa": 64.219, "neighbours": {"Al": {"O": {"number": 4.023, "median_distance_angstrom": 1.757}}, "O": {"Al": {"number": 0.452, "median_distance_angstrom": 1.757}, "Si": {"number": 1.663, "median_distance_angstrom": 1.618}}, "Si": {"O": {"number": 4.0, "median_distance_angstrom": 1.618}}}, "spectrum": {"note": "Near and below the gap it includes the defect states that so fast a quench leaves.", "photon_energy_ev": [5.9, 6.4, 6.9, 7.4, 7.9, 8.4, 8.9, 9.4, 9.9], "epsilon_2": [0.002, 0.012, 0.027, 0.056, 0.131, 0.255, 0.419, 0.564, 0.799]}, "notes_on_the_results": {"remarks": ["HSE06's highest filled and lowest empty levels at Γ, which may be a defect's, lie 6.00, 6.68, 6.09, 5.85 eV apart in the cells. It puts the six levels on each side of the gap 1.14 eV further apart, on average, than r²SCAN does.", "Tauc's line is fitted to the cells' mean r²SCAN spectrum of independent electrons, raised by that much, where α is 30,000 to 200,000 cm⁻¹. α first reaches 10,000 cm⁻¹ at 7.25 eV and 100,000 cm⁻¹ at 8.85 eV.", "The cells' own indices are 1.524, 1.487, 1.481, 1.477, and those cells' mean density is 2.333 g/cm³."]}, "run_times": ["melt and quench on the learned potential PET-MAD-S 1.6, 6 runs (96 to 104 atoms): 3,146 to 3,720 s each on 4 vCPUs (Intel Xeon).", "r²SCAN+rVV10 relaxation in VASP, 6 runs (96 to 104 atoms): 225 to 421 s each on 16 vCPUs (AMD EPYC, Intel Xeon).", "r²SCAN response to a field in VASP, 4 runs (96 to 101 atoms): 660 to 1,147 s each on 16 vCPUs (AMD EPYC, Intel Xeon).", "r²SCAN response to a field in VASP (again, by damped steps, as the Born charges had missed their sum rule), 2 runs (96 to 101 atoms): 1,655 to 1,888 s each on 16 vCPUs (AMD EPYC, Intel Xeon).", "r²SCAN+rVV10 force constants in VASP, 4 runs (96 to 101 atoms): 421 to 666 s each on 16 vCPUs (AMD EPYC, Intel Xeon).", "r²SCAN+rVV10 elastic constants in VASP, 6 runs (96 to 104 atoms): 516 to 1,031 s each on 16 vCPUs (AMD EPYC, Intel Xeon).", "HSE06 levels in VASP, 4 runs (96 to 101 atoms): 112 to 126 s each on 16 vCPUs (AMD EPYC, Intel Xeon).", "r²SCAN optical spectrum in VASP, 4 runs (96 to 101 atoms): 396 to 727 s each on 16 vCPUs (AMD EPYC)."]}